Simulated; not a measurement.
{"formula": "Nb4FeSi", "space_group": "I422", "property": "plasma frequency and Fermi velocity", "method": {"name": "r²SCAN", "program": "The DFT code and BoltzTraP2 26.3.1", "known_error": "In our tests on 28 metals, its plasma frequencies missed the measured ones by 13% in the median and were mostly too high, most of all in the magnets Fe and FeSn, at 1.7 and 2.6 times the measured."}, "notes": ["BoltzTraP2 interpolated the bands from 905 irreducible k-points. The sums over the Fermi surface are at 300 K, without spin–orbit coupling. The plasma frequency is Drude's, unscreened. All electrons are taken to have one mean free path λ, which isn't calculated. Correlations that make electrons heavier are left out.", "These are the figures of the magnetic order that is given, and can change much with that order.", "The remaining notes are on the crystal's structure and ground state.", "r²SCAN puts the magnetic metals Cr, Fe and Co too low in energy beside many of their compounds, so one that has been made can seem unstable, most of all where that element is among its competing phases.", "r²SCAN can give a metal moments that are too large, or that the real one lacks, and can choose the wrong order."], "values": {"plasma_frequency_eV": 2.05, "rms_fermi_velocity_1e5_m_per_s": 1.77, "resistivity_times_mean_free_path_1e-16_ohm_m2": 23.1, "lowest_plasma_frequency_eV": 2.04, "highest_plasma_frequency_eV": 2.05, "resistivity_times_mean_free_path_along_best_axis_1e-16_ohm_m2": 22.6, "resistivity_times_mean_free_path_along_worst_axis_1e-16_ohm_m2": 23.3}, "structure": {"cell": {"a": 6.18, "c": 5.079}, "sites": [["Nb", "8j", 0.3386, 0.8386, 0.25], ["Fe", "2a", 0, 0, 0], ["Si", "2b", 0, 0, 0.5]], "relaxed_in": "r²SCAN", "starting_structure": "a calculated one from the Alexandria database"}, "ground_state": {"method": "r²SCAN", "program": "dft", "energy_above_hull_meV_per_atom": 18, "magnetic_order": "antiferromagnetic"}, "notes_on_the_results": {"notes": ["The plasma frequency is 2.05 eV in the ab plane and 2.04 along c, with a root mean square of 2.05. On their own k-mesh, these sums have 0.82 states per eV and atom at the Fermi level.", "The resistivity times λ is 23.3 × 10⁻¹⁶ Ω m² in the ab plane and 22.6 along c, with a harmonic mean of 23.1."]}, "run_times": {"this_property": ["r²SCAN single point with band energies, 12 runs (24 atoms, 256 k-points, spin-polarised): from 58 s (bands at 27 k-points) to 4.5 min (bands at 320 k-points) on 16 vCPUs (AMD EPYC), summing to 36 min.", "BoltzTraP2, band interpolation and Boltzmann transport, 5 runs (24 atoms, 28 bands): from 4 s (27 irreducible k-points) to 19 s (905 irreducible k-points) on 4 vCPUs (AMD EPYC), summing to 41 s.", "Together these used 9.8 vCPU-hours."]}}